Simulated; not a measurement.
{"formula": "KAuI3", "space_group": "P2_1/c", "property": "Mössbauer parameters", "of": {"nucleus": "197Au"}, "method": {"name": "r²SCAN+rVV10", "program": "dft", "known_error": "Those of linear gold(I) were 11 to 38% too small, and those of square-planar gold(III) up to 1.9 mm/s off, most of all where the measured one is near zero."}, "notes": ["Spin–orbit coupling is left out, which can move the gradients at and beside Au and I. In our tests it moved some heavy elements' by next to nothing, and Bi's in Bi₂Se₃ by over half.", "The remaining notes are on the crystal's structure and ground state.", "With spin–orbit coupling a gap in r²SCAN+rVV10 is usually too narrow, so it needn't be nearer the real one than the gap without."], "caution": "The crystal's structure or ground state is in some doubt; see the notes after the results.", "values": {"sites": {"Au1": {"isomer_shift_mm_per_s": null, "quadrupole_splitting_mm_per_s": -3.41, "Vzz_1e21_V_per_m2": -32.2, "asymmetry": 0.09, "Vzz_axis": "towards a neighbouring I"}, "Au2": {"isomer_shift_mm_per_s": null, "quadrupole_splitting_mm_per_s": 0.89, "Vzz_1e21_V_per_m2": 7.64, "asymmetry": 0.78, "Vzz_axis": "at 88° to its shortest bond (to I)"}}}, "structure": {"cell": {"a": 7.21, "b": 9.223, "c": 13.243, "beta": 121}, "sites": [["K", "4e", 0.1865, 0.1176, 0.7482], ["Au", "2a", 0, 0, 0], ["Au", "2d", 0.5, 0, 0.5], ["I", "4e", 0.1655, 0.1628, 0.4658], ["I", "4e", 0.2641, 0.6555, 0.4644], ["I", "4e", 0.3422, 0.5067, 0.7652]], "relaxed_in": "r²SCAN+rVV10", "starting_structure": "a measured one from the Crystallography Open Database"}, "ground_state": {"method": "r²SCAN+rVV10", "program": "dft", "energy_above_hull_meV_per_atom": 0, "magnetic_order": "none"}, "notes_on_the_results": {"notes": ["The parameters are for atoms at rest. Velocities are for the γ ray of 77.3 keV. The splitting has the sign of eQVzz, for the ground level's tabulated quadrupole moment Q of +547 mb (Stone, IAEA, INDC(NDS)-0833, 2021). A site's number counts its element's sites in the structure's order.", "At Au1 the isomer shift comes out as +0.33 mm/s.", "At Au2 the isomer shift comes out as +0.37 mm/s.", "By Löwdin's projections in the DFT code, Au1's d orbitals hold 9.72 electrons, and dxy + dx²−y² − (dxz + dyz)/2 − dz² is +0.16, with z along the axis of Vzz; Au2's d orbitals hold 9.56 electrons, and dxy + dx²−y² − (dxz + dyz)/2 − dz² is −0.33, with z along the axis of Vzz. These counts move charge from anions to cations, so they compare only between sites with like neighbours, and to about 0.03 electron. A positive imbalance makes Vzz more positive, but uneven p orbitals, which aren't counted, often outweigh it.", "The isomer shift is against a source in Pt, from the density at the nucleus by a straight line that is fitted to the measured shifts of 12 sites. It misses those by nearly a fifth of their range, so the shift isn't given as a value.", "The remaining notes are on the crystal's structure and ground state.", "The ground state's band edges weren't searched for again with spin–orbit coupling, so its gap with that may be too wide.", "In our tests on compounds of Rh, Ir, Pd, Pt or Au with oxygen or a halogen, so narrow a gap in r²SCAN+rVV10 was typically 45 to 65% narrower than HSE06's, which may itself be too wide."]}, "run_times": {"this_property": ["r²SCAN+rVV10 single point with electric field gradients (20 atoms, 48 k-points): 2.0 min on 4 vCPUs (Intel Xeon).", "r²SCAN+rVV10 single point (20 atoms, 48 k-points): 33 s on 16 vCPUs (AMD EPYC).", "Together these used 17 vCPU-minutes."]}}